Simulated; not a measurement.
{"fragment": "CH2C(O)CHC(CH2)O", "formula": "C5H5O2", "covered_by": "O*, 4 in the cell, or 3.9 a nm²", "face": "Ru(0001)", "about": "Part of a network of reactions for the thermal atomic layer deposition of Ru on itself. The slab was cut from the crystal at rev-vdW-DF2's lattice (a = 2.711, c = 4.276 Å), and is 6.4 Å thick, with its lowest 50% of atoms held. In rev-vdW-DF2's tests of this slab with Cl, CO and an adatom, a finer k-mesh than the energies' moved an energy of adsorption by up to 0.01 eV (0.5%), a wider cell (where the site was the same) by 0.01 eV (0.6%), and more held layers by 0.07 eV (3.3%), where the percentages are of those energies' mean size.", "method": "Plane-wave PAW DFT in our DFT code. rev-vdW-DF2 made the structures and vibrations, from starts that learned potentials proposed, and r²SCAN+rVV10, optB88-vdW and RPBE are single points on those structures. optB88-vdW is close kin to rev-vdW-DF2, so their agreement shows little. RPBE has no dispersion, so it binds large fragments too weakly, to the slab and to each other. A star marks what is adsorbed. Energies are electronic, with no zero-point energy unless they say so. PET-MAD ran with D3 dispersion. The slab is Ru64, with its lowest 32 atoms held, in a cell of 1.02 nm² by 22.5 Å, with a dipole correction. Its k-mesh is 2×2 shifted for structures and 3×3 shifted for energies, which are extrapolated from a Gaussian smearing of 0.2 eV. Each energy had a search for lower electronic states. rev-vdW-DF2's also tested for a magnet, and the other methods have spin only where it found one. In a bond or a structure the slab's atoms are marked (s) and the layer's (l), and z is from the slab's highest atom under the layer alone. Atoms count as bonded within 1.22 times the sum of their covalent radii plus 0.1 Å, and hollows of different stacking aren't told apart. Wavenumbers are with the slab held still, so by the reduced mass the stretch of a bond to one of its atoms is too low, by up to about half where that atom is much the lighter. The layer is held still too, so the stretch of a heavy atom's bond to one of its light atoms can be several times too low. The layer's copies are spectators, and whatever the equation names is added to them. Every structure has that same count, which stay whole on the slab but are arranged anew, and its energy is taken against the layer alone, as its own search arranged it, which needn't be the lowest way. What is added can squeeze the spectators into the rest of a small cell, which can cost more than on a wide face at this coverage. Only a metal atom that is added, bare or in a complex, may bond to spectators, and not if one of its ligands is their like. Any other bond to one counts as another species, and so as another step. Whether such a layer would form, or last at a process's temperature, isn't tested here.", "the_layer_alone_in_rev-vdW-DF2": {"copies_by_their_bonds": {"O to 3 Ru": 4}}, "known_errors": ["Against 9 binding energies of H, O and small molecules on Ru, Rh and Ir, derived from measurements, the mean absolute error was 0.33 eV (29% of the mean size) in rev-vdW-DF2, 0.49 (43%) in r²SCAN+rVV10, 0.33 (29%) in optB88-vdW and 0.29 (25%) in RPBE. In rev-vdW-DF2, all of them were too strong. RPBE's error is mostly that of NH₃ and two alkanes, which it binds too weakly or not at all. In rev-vdW-DF2, 7 differences between them of over 0.2 eV (0.61 on average) were 25% off, and 100% had the right sign. So rev-vdW-DF2 missed our pass mark (0.2 eV and 25%, with differences under 50% off and 85% right in sign). Trends between faces are barely tested. No measured case had a halogen, a precursor or a large ligand, or was on Mo or a compound.", "That check is of clean faces. Among spectators only two values were checked, water's binding among O on Ru and CO's barrier to burning among O on Rh (with 0.44 of a layer, against the measured 0.5), and the mean absolute error was 0.18 eV (20% of the mean size) in rev-vdW-DF2, 0.33 (37%) in r²SCAN+rVV10, 0.18 (21%) in optB88-vdW and 0.27 (30%) in RPBE. These are too few for a pass.", "A lower arrangement may exist. A fragment that is no step's reactant has seldom had such a start.", "Of 161 random states and tops on covered faces, a search twice as long from another seed found one lower by over 0.1 eV for 29 (18%), by 1.12 eV at most, and only a higher one for 25. It found one for 1 of the 2 that had none.", "In 14 random cases with no spin in the narrower cells, VASP's r²SCAN+rVV10 gave the saddles' heights over their two ends within 0.008 eV of this program's on average (1.0% of their mean size), and 0.04 eV at worst."], "search": "The learned potential PET-MAD relaxed 56 starts, and then 32 changes to the lowest. Some were set aside, as it broke up (3 starts). Another learned potential relaxed the lowest again. DFT relaxed 3 of the proposed structures.", "reaction": "5 CH4(g) + 2 H2O(g) → CH2C(O)CHC(CH2)O* + 9.5 H2(g)", "its_energy_eV": {"covered": {"rev-vdW-DF2": 4.07, "r²SCAN+rVV10": 4.52, "optB88-vdW": 4.06, "RPBE": 6.9, "range": "2.84 eV, 58% of their mean size (0.46 eV without RPBE)", "signs": "agree"}, "clean": {"rev-vdW-DF2": 3.64, "r²SCAN+rVV10": 4.0, "optB88-vdW": 3.62, "RPBE": 6.32}}, "rise_from_the_clean_face_eV": {"rev-vdW-DF2": 0.43, "r²SCAN+rVV10": 0.52, "optB88-vdW": 0.44, "RPBE": 0.58, "range": "0.15 eV, 30% of their mean size (0.09 eV without RPBE)", "signs": "agree"}, "in_rev-vdW-DF2": {"bonded": "C to 1 Ru (×3); O to 1 Ru (×2)", "bonded_on_the_clean_face": "C to 1 Ru (×3); O to 1 Ru (×2)", "bonds_to_the_slab_Å": {"C1–Ru(s)": [2.19], "O5–Ru(s)": [2.05], "C6–Ru(s)": [2.16], "C9–Ru(s)": [2.19], "O12–Ru(s)": [2.04]}, "own_bonds_Å": {"C1–C4": 1.44, "C4–O5": 1.33, "C4–C6": 1.47, "C6–C8": 1.47, "C8–C9": 1.45, "C8–O12": 1.32}, "bader_charge_e": -0.99, "bader_charges_e": {"C1": -0.16, "C4": 0.61, "O5": -1.03, "C6": -0.15, "C8": 0.63, "C9": -0.17, "O12": -1.05}, "work_function_eV": {"the_layer_alone": 5.46, "with_it": 5.23}, "wavenumbers_cm-1": "129 142 158 267 327 342 353 383 391 403 447 500 592 620 657 723 732 792 857 919 931 934 987 997 1143 1240 1260 1301 1350 1394 1410 2995 3005 3047 3079 3105", "to_the_nearest_spectators_Å": ["H10–O(l) 2.61", "H11–O(l) 2.69", "O5–O(l) 3.25"], "structure_Å": "C1 0.00 0.00 2.14; H2 0.75 -0.72 2.49; H3 0.08 1.00 2.57; C4 -1.33 -0.56 2.04; O5 -1.45 -1.88 1.99; C6 -2.57 0.22 2.07; H7 -3.42 -0.31 2.52; C8 -2.64 1.68 2.06; C9 -3.92 2.37 2.13; H10 -4.76 1.78 2.52; H11 -3.85 3.38 2.54; O12 -1.54 2.40 1.99; Ru(s) 0.04 0.15 -0.04; Ru(s) -1.39 -2.15 -0.05; Ru(s) -2.77 0.16 -0.08; Ru(s) -4.07 2.50 -0.05; Ru(s) -1.37 2.51 -0.05; O(l) -6.81 0.93 1.14; O(l) -4.18 5.67 1.15; O(l) -3.99 -3.73 1.15"}, "run_times": ["a search for a fragment's layers with the learned potential PET-MAD (82 atoms): 707 s on 16 vCPUs (AMD EPYC).", "anneals by molecular dynamics, and relaxations with a learned potential, and not DFT (68 atoms): 100 s on one shared H100.", "relaxations with a learned potential, and not DFT, 2 runs (68 to 80 atoms): 1 s each on one shared H100.", "rev-vdW-DF2 relaxation of a slab in our DFT code, 7 runs (68 to 80 atoms): 27 to 171 s each on 16 vCPUs (AMD EPYC, Intel Xeon).", "rev-vdW-DF2 single point on a slab in our DFT code, with a search for lower electronic states, 3 runs (68 to 80 atoms): 15 to 281 s each on 16 vCPUs (AMD EPYC).", "a search for a fragment's poses with the learned potential PET-MAD (76 atoms): 197 s on 16 vCPUs (AMD EPYC).", "a search for a fragment's poses among spectators with the learned potential PET-MAD (80 atoms): 217 s on 16 vCPUs (Intel Xeon).", "r²SCAN+rVV10 single point on a slab in our DFT code, with a search for lower electronic states, 2 runs (68 to 80 atoms): 116 to 153 s each on 16 vCPUs (AMD EPYC).", "optB88-vdW single point on a slab in our DFT code, with a search for lower electronic states, 2 runs (68 to 80 atoms): 42 to 65 s each on 16 vCPUs (AMD EPYC, Intel Xeon).", "RPBE single point on a slab in our DFT code, with a search for lower electronic states, 2 runs (68 to 80 atoms): 25 to 161 s each on 16 vCPUs (AMD EPYC, Intel Xeon).", "rev-vdW-DF2 force constants of an adsorbate by finite differences in our DFT code, 2 runs (80 atoms): 589 to 857 s each on 16 vCPUs (AMD EPYC)."]}